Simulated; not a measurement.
{"material": "TiRu on Si(111)", "family": "metallic compounds on silicon and germanium", "design": {"semiconductor": "Si", "face": "(111)", "contact": "TiRu"}, "name": "TiRu on Si(111)", "semiconductor": "Si", "semiconductor_face": "(111)", "contact": "TiRu", "contact_structure": "relaxed from COD 1537946", "contact_space_group": "Pm-3m", "spin": "none, so any magnetic order is left out", "terminating_element": null, "segregated_element": null, "method": "Periodic cells of alternating semiconductor and contact, each with two interfaces and its own orientation of the contact, which takes the strain. The learned potential PET-MAD chose each cell's endings and arrangement. Our DFT code then relaxed all but the semiconductor's middle in r²SCAN (PAW, 480 eV). A barrier joins r²SCAN's Fermi level to the bulk's HSE06 band edges through the electrostatic potential in that middle, with spin–orbit coupling in the valence edge. It and the interface energy are means of the cell's two interfaces. The interface energy is against the bulk semiconductor and the strained contact, whose strain energy is the learned potential's, at the chemical potentials given, which are in the middle of any range that is left free, and against the pure element for any added atoms. That with no reservoir has each cell at the potentials that favour it least, of those that the two crystals allow. A relaxation has settled once its forces are under 0.12 eV/Å and the next step promises under 0.03 eV, or once they are under 0.35 eV/Å and two steps have gained under 0.03 eV.", "check_against_measurements": {"summary": "This method failed its comparison with measurements on such contacts. Against published barriers of 12 compound contacts on Si and Ge, half of them sputtered nitrides and most with one reading, it was 0.30 eV off (root mean square). The difference between two contacts was 0.36 eV off, which is worse than the 0.26 eV of predicting none, and had the right sign in only 7 of 18 pairs that differ by 0.2 eV or more. Three of the nitrides, including the worst miss, had an amorphous layer at the interface, which the calculation lacks, but it fails without them too. SiGe and interface energies are unchecked. So these values are this method's, and aren't known to be a real contact's.", "properties": {}}, "notes": ["every interface is clean and at 0 K; the search lets the outer 3 to 4 Å of each crystal mix, which for a reactive metal can take up most or all of the contact, as that may be only 11 Å thick", "the search is short and can miss the lowest arrangement, and the barriers have no image lowering or band bending", "the k-mesh is shifted to leave out the zone's centre, so states at a band's very edge aren't sampled; a negative barrier means that the Fermi level lies in the band, and its size is rough", "VASP supplied the band edges' small steps from the k-mesh to the true extrema, and the spin–orbit shift"], "caution": "Some of these results are doubtful; see the notes after them.", "electron_barrier_eV": 0.21, "hole_barrier_eV": 0.9, "hse06_band_gap_eV": 1.12, "interface_energy_J_per_m2": 0.79, "interface_energy_with_no_reservoir_J_per_m2": 0.79, "values_are": "means over the cells", "cells_without_a_result": 0, "barrier_standard_error_eV": 0.26, "barrier_standard_error_is": "from the difference between a cell's two interfaces", "chemical_potentials_against_the_elements_eV": {"Si": 0.0, "Ti": -0.85, "Ru": -0.85}, "cells": [{"contact_face": "(111)", "contact_strains_percent": [2.4, 2.4], "area_angstrom2": 51.3, "formula": "Ru24Si58Ti24", "electron_barrier_eV": 0.21, "hole_barrier_eV": 0.9, "interface_energy_J_per_m2": 0.79, "rough_electron_barriers_at_the_semiconductors_upper_and_lower_faces_from_the_field_in_its_middle_eV": [-0.05, 0.47], "depth_of_the_deepest_atom_whose_bonding_differs_from_the_bulks_angstrom": 4.2, "k_mesh": [4, 4, 1], "largest_force_eV_per_angstrom": 0.051, "relaxation_settled": true, "thickest_mixed_layer_angstrom": 1.9, "contact_atoms": 48, "contact_atoms_over_3.6_angstrom_from_the_semiconductors": 27, "structure_from_the_learned_potential": {"lattice_angstrom": [[7.693, 0.0, 0.0], [-3.846, 6.662, 0.0], [0.431, -2.566, 35.655]], "species": ["Ti", "Ti", "Ti", "Ru", "Ru", "Ru", "Ti", "Ti", "Ti", "Ru", "Ru", "Ru", "Si", "Si", "Si", "Ti", "Si", "Si", "Si", "Si", "Si", "Si", "Si", "Si", "Si", "Si", "Si", "Si", "Si", "Si", "Si", "Si", "Si", "Si", "Si", "Si", "Si", "Si", "Si", "Si", "Si", "Si", "Si", "Si", "Si", "Si", "Si", "Si", "Si", "Si", "Si", "Si", "Si", "Si", "Si", "Si", "Si", "Si", "Si", "Si", "Si", "Si", "Si", "Si", "Ti", "Ti", "Si", "Si", "Si", "Si", "Si", "Si", "Si", "Ru", "Ru", "Ru", "Ti", "Ti", "Ti", "Ru", "Ru", "Ru", "Ti", "Ti", "Ti", "Ru", "Ru", "Ru", "Ti", "Ti", "Ti", "Ru", "Ru", "Ru", "Ti", "Ti", "Ti", "Ru", "Ru", "Ru", "Ti", "Ti", "Ti", "Ru", "Ru", "Ru"], "cartesian_positions_angstrom": [[3.334, 4.315, -13.617], [-0.491, 2.075, -13.58], [-0.497, 6.513, -13.579], [2.03, 2.052, -12.728], [2.072, 6.549, -12.717], [-1.759, 4.298, -12.684], [4.634, 2.092, -11.791], [-3.054, 6.54, -11.674], [0.764, 4.291, -11.679], [3.293, 4.285, -11.12], [-0.446, 6.562, -10.91], [-0.497, 2.011, -10.757], [2.019, 6.476, -10.37], [2.112, 2.11, -10.376], [-1.88, 4.41, -10.331], [4.288, 2.471, -9.025], [3.802, 5.191, -8.994], [0.292, 0.83, -8.683], [-0.857, 3.105, -8.592], [0.175, 6.556, -8.499], [2.305, 1.384, -7.502], [5.939, 1.176, -7.444], [0.579, 4.508, -7.362], [2.924, 3.863, -7.242], [1.923, 1.11, -5.104], [0.0, 4.442, -5.104], [5.77, 1.11, -5.104], [3.846, 4.442, -5.104], [3.846, 2.221, -4.318], [1.923, 5.552, -4.318], [0.0, 2.221, -4.318], [-1.923, 5.552, -4.318], [3.846, 2.221, -1.963], [1.923, 5.552, -1.963], [0.0, 2.221, -1.963], [-1.923, 5.552, -1.963], [-1.923, 3.331, -1.178], [-3.846, 6.662, -1.178], [1.923, 3.331, -1.178], [0.0, 6.662, -1.178], [-1.923, 3.331, 1.178], [-3.846, 6.662, 1.178], [1.923, 3.331, 1.178], [0.0, 6.662, 1.178], [0.0, 4.442, 1.963], [1.923, 1.11, 1.963], [3.846, 4.442, 1.963], [5.77, 1.11, 1.963], [0.0, 4.442, 4.318], [1.923, 1.11, 4.318], [3.846, 4.442, 4.318], [5.77, 1.11, 4.318], [1.923, 5.552, 5.104], [3.846, 2.221, 5.104], [-1.923, 5.552, 5.104], [0.0, 2.221, 5.104], [0.024, 2.302, 7.442], [3.836, 2.176, 7.454], [-1.976, 5.499, 7.459], [1.904, 5.585, 7.465], [1.985, 3.353, 8.242], [5.734, 3.252, 8.285], [-0.007, 0.103, 8.291], [-0.072, 6.633, 8.299], [-2.332, 5.414, 10.075], [2.231, 5.62, 10.093], [1.829, 2.908, 10.527], [0.108, 1.23, 10.533], [-1.727, 3.021, 10.626], [-0.039, 6.584, 10.637], [0.043, 4.337, 11.675], [3.743, 1.881, 11.877], [3.823, 6.026, 12.032], [6.324, 1.532, 12.474], [2.511, 3.956, 12.544], [-1.43, 6.249, 12.616], [5.124, 3.933, 13.15], [1.218, 6.195, 13.242], [1.176, 1.72, 13.258], [-0.079, 3.942, 14.119], [3.78, 1.744, 14.241], [3.766, 6.155, 14.333], [6.33, 1.734, 15.095], [2.505, 3.951, 15.124], [-1.356, 6.163, 15.133], [5.07, 3.941, 15.951], [1.201, 6.169, 15.959], [1.208, 1.738, 15.95], [3.779, 1.732, 16.864], [-0.073, 3.946, 16.844], [3.772, 6.173, 16.879], [-1.355, 6.169, 17.722], [6.342, 1.73, 17.72], [2.493, 3.951, 17.717], [5.062, 3.947, 18.587], [1.204, 6.172, 18.588], [1.212, 1.736, 18.591], [3.774, 1.734, 19.467], [-0.071, 3.948, 19.474], [3.778, 6.174, 19.484], [-1.357, 6.168, 20.315], [6.344, 1.731, 20.32], [2.493, 3.961, 20.316], [5.064, 3.949, 21.244], [1.212, 6.175, 21.224], [1.208, 1.736, 21.246]]}, "structure_relaxed_in_r2scan": {"lattice_angstrom": [[7.693, 0.0, 0.0], [-3.846, 6.662, 0.0], [0.336, -2.517, 35.613]], "species": ["Ti", "Ti", "Ti", "Ru", "Ru", "Ru", "Ti", "Ti", "Ti", "Ru", "Ru", "Ru", "Si", "Si", "Si", "Ti", "Si", "Si", "Si", "Si", "Si", "Si", "Si", "Si", "Si", "Si", "Si", "Si", "Si", "Si", "Si", "Si", "Si", "Si", "Si", "Si", "Si", "Si", "Si", "Si", "Si", "Si", "Si", "Si", "Si", "Si", "Si", "Si", "Si", "Si", "Si", "Si", "Si", "Si", "Si", "Si", "Si", "Si", "Si", "Si", "Si", "Si", "Si", "Si", "Ti", "Ti", "Si", "Si", "Si", "Si", "Si", "Si", "Si", "Ru", "Ru", "Ru", "Ti", "Ti", "Ti", "Ru", "Ru", "Ru", "Ti", "Ti", "Ti", "Ru", "Ru", "Ru", "Ti", "Ti", "Ti", "Ru", "Ru", "Ru", "Ti", "Ti", "Ti", "Ru", "Ru", "Ru", "Ti", "Ti", "Ti", "Ru", "Ru", "Ru"], "cartesian_positions_angstrom": [[3.415, 4.259, -13.641], [-0.432, 2.029, -13.585], [-0.428, 6.46, -13.597], [2.111, 2.006, -12.726], [2.135, 6.48, -12.714], [-1.679, 4.255, -12.702], [4.705, 2.031, -11.83], [-2.979, 6.505, -11.738], [0.839, 4.23, -11.736], [3.41, 4.19, -11.115], [-0.381, 6.507, -10.882], [-0.422, 1.947, -10.74], [2.084, 6.382, -10.365], [2.131, 2.112, -10.354], [-1.836, 4.447, -10.331], [4.27, 2.489, -9.013], [3.686, 5.175, -8.966], [0.3, 0.788, -8.654], [-0.894, 3.094, -8.629], [0.234, 6.583, -8.509], [2.301, 1.446, -7.515], [5.954, 1.171, -7.449], [0.537, 4.501, -7.371], [2.865, 3.884, -7.204], [1.923, 1.11, -5.104], [0.0, 4.442, -5.104], [5.77, 1.11, -5.104], [3.846, 4.442, -5.104], [3.846, 2.221, -4.318], [1.923, 5.552, -4.318], [0.0, 2.221, -4.318], [-1.923, 5.552, -4.318], [3.846, 2.221, -1.963], [1.923, 5.552, -1.963], [0.0, 2.221, -1.963], [-1.923, 5.552, -1.963], [-1.923, 3.331, -1.178], [-3.846, 6.662, -1.178], [1.923, 3.331, -1.178], [0.0, 6.662, -1.178], [-1.923, 3.331, 1.178], [-3.846, 6.662, 1.178], [1.923, 3.331, 1.178], [0.0, 6.662, 1.178], [0.0, 4.442, 1.963], [1.923, 1.11, 1.963], [3.846, 4.442, 1.963], [5.77, 1.11, 1.963], [0.0, 4.442, 4.318], [1.923, 1.11, 4.318], [3.846, 4.442, 4.318], [5.77, 1.11, 4.318], [1.923, 5.552, 5.104], [3.846, 2.221, 5.104], [-1.923, 5.552, 5.104], [0.0, 2.221, 5.104], [0.039, 2.255, 7.438], [3.836, 2.157, 7.458], [-1.986, 5.45, 7.455], [1.896, 5.588, 7.454], [1.979, 3.353, 8.237], [5.75, 3.217, 8.27], [-0.026, 0.055, 8.327], [-0.079, 6.615, 8.345], [-2.253, 5.446, 10.09], [2.215, 5.619, 10.114], [1.835, 2.859, 10.526], [0.076, 1.246, 10.532], [-1.715, 3.037, 10.643], [-0.021, 6.65, 10.684], [0.021, 4.405, 11.706], [3.782, 1.991, 11.865], [3.84, 6.036, 12.026], [6.334, 1.547, 12.488], [2.485, 3.999, 12.495], [-1.434, 6.294, 12.637], [5.121, 3.985, 13.248], [1.212, 6.241, 13.303], [1.151, 1.742, 13.313], [-0.082, 3.97, 14.161], [3.759, 1.786, 14.236], [3.755, 6.187, 14.341], [6.323, 1.764, 15.126], [2.49, 3.985, 15.141], [-1.351, 6.205, 15.156], [5.062, 3.977, 15.937], [1.192, 6.193, 15.949], [1.195, 1.77, 15.94], [3.769, 1.761, 16.854], [-0.085, 3.971, 16.837], [3.764, 6.197, 16.888], [-1.367, 6.192, 17.714], [6.327, 1.75, 17.705], [2.481, 3.973, 17.704], [5.05, 3.962, 18.569], [1.192, 6.185, 18.572], [1.198, 1.749, 18.579], [3.76, 1.742, 19.435], [-0.085, 3.963, 19.448], [3.758, 6.182, 19.465], [-1.378, 6.172, 20.292], [6.326, 1.739, 20.292], [2.478, 3.96, 20.289], [5.038, 3.947, 21.219], [1.187, 6.177, 21.202], [1.193, 1.732, 21.22]]}}], "notes_on_the_results": {"notes": ["at electron barriers under 0.11 eV the Fermi level is inside r²SCAN's own conduction band, whose electrons may hold the barrier up", "in its cell the two crystals have mixed, so the interface isn't abrupt: the barrier there is that of the mixed layer found, and not of the contact's own crystal and face, and the interface energy includes the heat of that reaction, as far as this thin cell and short search let it go"]}, "run_times": ["structure search with the learned potential PET-MAD, 2 runs (106 to 212 atoms): 674 to 1,244 s each on 16 vCPUs (AMD EPYC).", "r²SCAN relaxation in our DFT code (106 atoms): 138 s on 16 vCPUs (AMD EPYC).", "r²SCAN single point in our DFT code (106 atoms): 426 s on 16 vCPUs (Intel Xeon)."]}